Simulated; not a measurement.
{"formula": "Li2Ba2Cd", "space_group": "Immm", "property": "magnetic ground state among collinear orders", "method": {"name": "r²SCAN", "program": "dft", "known_error": "On metals with no moment on V to Ni or in an f shell in our tests, it told rightly whether a magnet has a net moment or is an antiferromagnet in 4 of 7, gave moments to 7 of 18 that have no magnetic order, and made weak magnets' moments several times too large. Its competing phases and elements may have used any of our builds. Put on one zero, their energies agreed within 0.13 meV per atom in nine of ten, but about one magnetic run in fifty ended in another state."}, "notes": ["The moments are spins alone, and a site's is that within a sphere whose radius is about 0.4 of its atom's shortest bond.", "r²SCAN can give a metal moments that are too large, or that the real one lacks, and can choose the wrong order."], "caution": "Some of these results are doubtful; see the notes after them.", "values": {"magnetic_order": "ferromagnetic", "kind_of_order_is_decided_in_this_method": true, "net_moment_μB_per_formula_unit": 0.1, "magnetisation_T": 0.006, "site_moments_μB": {"Cd": 0.08}, "spin_polarisation_at_fermi_level_percent": -38, "list_of_orders": [{"order": "parallel spins", "energy_meV_per_magnetic_atom": 0}, {"order": "no moments", "energy_meV_per_magnetic_atom": 32}]}, "structure": {"cell": {"a": 5.369, "b": 6.026, "c": 11.017}, "sites": [["Li", "4g", 0, 0.2341, 0], ["Ba", "4i", 0, 0, 0.3062], ["Cd", "2b", 0, 0.5, 0.5]], "relaxed_in": "r²SCAN", "starting_structure": "a calculated one from the Alexandria database"}, "ground_state": {"method": "r²SCAN", "program": "dft", "energy_above_hull_meV_per_atom": 21}, "notes_on_the_results": {"notes": ["By their coarse meshes of k-points, the list's energies can be several meV off.", "The polarisation is averaged over about 0.1 eV, and is negative since it favours the minority spin.", "This is the lowest state found from seven collinear starts. The list's distances and energies, per Cd, are from rougher runs with fewer k-points, on the structure relaxed from parallel spins. With the two compared states relaxed and with the full k-points, the best other state lies 30 meV per Cd higher."]}}